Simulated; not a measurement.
{"formula": "Ca3Au2In4", "space_group": "C2/m", "property": "orbital make-up of the electronic states", "method": {"name": "r²SCAN, with Löwdin's projections of the states", "program": "our DFT code", "known_error": "In our tests on 61 crystals, our DFT code and VASP agreed within 0.05 eV on a centre and 1 point on a share nine times in ten, but another choice of orbitals often changes a share by 10 to 60% of itself, and typically moves a centre by 0.1 eV, or by 0.3 for an early metal's d and 0.7 for a metal's p."}, "notes": ["Our DFT code projects the states on free atoms' orbitals, made orthogonal by Löwdin's method, and our own script averages over energy, so counts and shares are approximate.", "A shell's centre is the mean energy of the middle 80% of its filled states, over all its element's atoms, and its marks are the means around their 10% and 90% points. Its count includes its share of the bonds, so a formally empty shell has one too.", "Energies are from the Fermi level, and states are counted down to −12 eV, or −17 for In 5s and In 5p. A shell may have gaps between its marks, so its centre is a mean and needn't be a level. Weight in a distant band can pull a mark far out, and the centre too.", "Densities of states are of both spins, and are converged to about 5%, except beside narrow peaks and in dips. Those at the Fermi level are averaged over about 0.1 eV, so beside a steep edge they take in its tail.", "The rest of the states lies in shells that aren't named, such as most elements' outer s, or in no orbital, as between the atoms. Most metals' empty p shells aren't projected on, so their neighbours' counts and shares take in part of that weight.", "The empty d shell of Ca is projected on for the shares, and not for the counts.", "The d shell of Ca is wide enough to take in part of the neighbours' states, so its weight at the Fermi level can be too high.", "These states are calculated without spin–orbit coupling, which would split Au 5d and In 5p."], "structure": {"cell": {"a": 11.365, "b": 4.734, "c": 9.279, "beta": 114.33}, "sites": [["Ca", "2a", 0, 0, 0], ["Ca", "4i", 0.3157, 0, 0.3618], ["Au", "4i", 0.4009, 0, 0.7321], ["In", "4i", 0.0177, 0, 0.3548], ["In", "4i", 0.2587, 0, 0.9158]], "relaxed_in": "r²SCAN", "starting_structure": "a calculated one from the Alexandria database"}, "values": {"filled_shells": {"Au 5d": {"electrons_per_atom": 9.7, "centre_eV": -4.54, "lower_mark_eV": -5.2, "upper_mark_eV": -3.9}, "In 5s": {"electrons_per_atom": 1.3, "centre_eV": -5.63, "lower_mark_eV": -7.8, "upper_mark_eV": -1.9}, "In 5p": {"electrons_per_atom": 2.7, "centre_eV": -2.24, "lower_mark_eV": -5.8, "upper_mark_eV": -0.3}}, "states_at_the_fermi_level_per_eV_per_atom": 0.41, "mean_states_per_eV_per_atom_in_ranges_from_the_fermi_level": {"−1.5 to 0 eV": 0.5, "−0.3 to 0 eV": 0.47, "0 to 0.3 eV": 0.33, "0 to 1.5 eV": 0.32}, "shares_at_the_fermi_level_percent": {"In 5p": 57, "Ca 3d": 28, "Au 5d": 4, "In 5s": 3, "the rest": 8}, "states_at_the_fermi_level_per_eV_per_atom_of_its_element": {"Ca 3d": 0.34, "Au 5d": 0.07, "In 5s": 0.029, "In 5p": 0.52}}, "ground_state": {"method": "r²SCAN", "program": "our DFT code", "energy_above_hull_meV_per_atom": 26, "magnetic_order": "none"}, "notes_on_the_results": {"notes": ["Within 1.5 eV of the Fermi level the density of states, per eV and atom and averaged over about 0.1 eV, is highest (0.62) at −0.65 eV. It stays above half of that from −1.88 to +0.18 eV, which reaches beyond those 1.5 eV. Within 1.5 eV of the Fermi level it is lowest (0.24) at +0.65 eV."]}, "run_times": {"this_property": ["Our DFT code, r²SCAN single point with density of states, 2 runs (9 atoms, 9×9×9 k-mesh, 16×16×16 k-mesh for the density of states): 85 to 97 s each on 16 vCPUs (AMD EPYC).", "Of these, the runs added for the analysis of the shells (methods run: r²SCAN) used 26 vCPU-minutes.", "Of these, the runs added for the analysis of the Fermi level (methods run: r²SCAN) used 23 vCPU-minutes.", "A calculation may also rest on runs that weren't added for it."]}}